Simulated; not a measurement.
{"film": "amorphous In–Ga–Zn oxide (In:Ga:Zn = 1:4:1)", "defect": "an oxygen vacancy", "method": "Plane-wave PAW DFT in VASP 6.6.1, with the potentials In_d, Ga_d_GW, Zn, O and H, at 450 eV, in a periodic amorphous cell of about 72 metal atoms, made self-consistent at the one k-point (¼, ¼, ¼). Each run begins with a rough one in PBEsol, which in a charged cell gives a BRMIX warning, as it starts from neutral atoms. Every run is a single point at a structure that r²SCAN relaxed in our DFT code, in a cell that a learned potential had quenched. A defect's structure is a minimum from a search about one site. It needn't be the lowest there, nor its charge the stable one. The cell has one defect for about 100 O, and a uniform background cancels any charge. Its O are matched to the perfect film's by the least movement, which also names any vacant site, and a distance from the defect is from the nearest of that site and its H. r²SCAN and LAK are meta-GGAs, and HSE06 is a screened hybrid. A shift is a core electron's binding energy, as XPS sees it, less its element's mean in the perfect cell. An initial-state shift has no hole, and is that of the depth of r²SCAN's 1s level, for the metals too. A shift with the hole comes from the cost in total energy of taking an electron from one atom's O 1s, In 3d, Ga 2p or Zn 2p shell and out of the cell, while the valence electrons relax, without spin, and the atoms and the other core electrons are held. That cost less the 1s level's depth is set against its mean over eight O, or two atoms of that metal, drawn at random from the perfect cell, and the difference is added to the initial-state shift. A defect's cell is aligned with the perfect one on the levels of the half of the atoms that lie furthest from the defect. The atoms described are any hydroxyl's O, the nearest metal to any H on metal and, where electrons are trapped, the nearby metal or pair of metals whose spheres gain most s electrons in r²SCAN. Beside an H, those must also match the metals that hold the electrons in our DFT code. If that leaves no O or no metal, the most changed one is added, which is that within 4 Å whose 1s level the defect moves most, up or down. In, Ga and Zn count as bonded to O within 2.65, 2.35 and 2.5 Å, and to H within 2.45, 2.2 and 2.25, and H to O within 1.3.", "film's_making": "The film is modelled by 8 cubic, periodic and stoichiometric cells of 174 atoms, with no surface and no hydrogen of their own. A learned potential cooled each from a melt, at 10 K/ps from 1,900 to 700 K, at no pressure. r²SCAN relaxed the cells to zero pressure, though a cube keeps a shear stress of about 1 GPa, and aged them: it put a vacancy (neutral, and +2) or a proton at each O, or a hydride beside each metal atom, relaxed, undid that and relaxed again, and kept any form that was over 0.04 eV lower with no O–O or metal–metal bond. A wider search can still find lower ones. A sputtered or ALD film isn't made so, and its structure may differ.", "known_errors": "An initial-state shift can have the wrong sign beside a defect: in our first 450 or so defects, r²SCAN's hole added 0.4 to 1.0 eV at a hydroxyl, and took 0.3 to 1.0 eV from a metal with trapped electrons, 0.2 ± 0.1 from a hydride's metal and 0.1 ± 0.2 from an O beside a vacancy. Beside a charged defect that was alone, with no free carriers, the shifts would be roughly 0.2 eV higher for each positive charge and lower for each negative one, which can be 100% of them, and that isn't added. The few drawn atoms leave the zero of the shifts with a hole unsure by about 0.04 eV, or 8% of a shift of 0.5 eV. In five defects' cells, a cutoff of 600 eV or four k-points moved r²SCAN's shifts by at most 0.01 eV, or 2% of their mean size. Between gases, such shifts were within about 5% of those of PySCF with all electrons, though each metal had only two or three gases. No larger cell was tried, and no second code has repeated a film.", "lab_check": "Against hydroxyls' measured O 1s shifts in eight crystalline hydroxides and oxyhydroxides, r²SCAN's were 14% (0.16 eV) off on average, mostly too small, which passes our bar of 25%. LAK's and HSE06's were 12% off. In amorphous InGaZnO₄, ZnGa₂O₄ and ZnAl₂O₄, seven separations of O 1s from a metal's line, less the same in that metal's own oxide, were 92% (0.23 eV) off in r²SCAN, which misses that bar, though the sources themselves scatter by 0.1 to 0.3 eV. The shifts of metal–metal bonds in GaSe and InSe had the right sign and were 33% too small, but are too few for a test. No shift at a vacancy or a hydride was checked.", "series": "XPS shifts: oxygen vacancies in amorphous In–Ga–Zn oxide (In:Ga:Zn = 1:4:1)", "cell": {"name": "cell 6, site 136", "atoms_with_no_defect": "In12 Ga48 Zn12 O102", "side_Å": 13.08, "film's_density_g/cm³": 5.53}, "charge": "+2", "metals_about_the_vacant_site_in_the_perfect_film": "Ga2Zn", "atoms_within_4_Å_of_the_defect_or_described_below,_by_their_numbers_in_this_cell,_xyz_in_Å": "the vacant site: 0.00 0.00 0.00; O 86: -0.18 0.39 1.36; Zn 66: 0.97 1.67 0.47; Ga 57: 0.28 -1.36 1.81; O 102: 1.82 1.27 -1.31; Ga 23: 1.27 -0.18 -2.28; O 95: -0.42 -0.11 -2.99; In 10: -2.10 1.51 1.59; O 112: 1.88 -2.18 1.15; O 115: 1.06 -2.08 -2.10; O 85: -1.04 -2.59 1.56; O 160: -2.49 2.44 -0.30; O 94: -3.24 -0.16 1.51; O 158: 0.49 3.55 0.20; O 137: 2.45 2.21 1.64; Ga 35: -0.57 -1.96 -3.14; O 103: 3.82 -0.30 0.38; Zn 71: -2.87 -2.06 1.56; O 104: 0.70 -1.50 3.63", "about_this_form": ["The perfect film here is a lower form of the cell, to which the search for this defect led, though the drawn atoms are the first form's.", "The film doesn't go back once this defect is undone, so its changes include a lasting rearrangement."], "atoms": [{"line": "O 1s of atom 86", "is": "the most changed O within 4 Å", "neighbours_(and_how_many_O_each_metal_has)": "Ga at 1.87 Å (4 O), Zn at 1.93 Å (4 O), In at 2.23 Å (6 O)", "from_the_defect_Å": 1.43, "in_the_perfect_film": "Ga at 1.84 Å (4 O), In at 2.05 Å (5 O), Zn at 2.06 Å (5 O)", "moved_from_there_Å": 1.26, "initial-state_shift_in_r²SCAN_eV": 0.03, "of_which_the_change_from_the_perfect_film_eV": 0.48, "shift_with_the_hole_eV": {"r²SCAN": -0.21, "LAK": -0.21, "HSE06": -0.23}}, {"line": "Ga 2p of atom 57", "is": "the most changed metal within 4 Å", "neighbours": "O at 1.82, 1.86, 1.87 and 1.91 Å; nearest metal In at 3.16 Å", "from_the_defect_Å": 2.28, "in_the_perfect_film": "O at 1.80, 1.84, 1.86 and 1.87 Å; nearest metal Zn at 2.90 Å", "moved_from_there_Å": 0.6, "initial-state_shift_in_r²SCAN_eV": -0.28, "of_which_the_change_from_the_perfect_film_eV": 0.22, "shift_with_the_hole_eV": {"r²SCAN": -0.33, "LAK": -0.34, "HSE06": -0.33}}], "other_atoms_within_4_Å": {"columns": "the atom (and its neighbours), its distance from the defect in Å, its initial-state shift in r²SCAN, and the change in that from the perfect film, in eV", "rows": ["Zn 66 (4 O, was 5 O) 1.99 -0.05 -0.12", "O 102 (Ga2Zn, was InGa2) 2.58 0.34 0.29", "Ga 23 (4 O) 2.61 0.30 0.20", "O 95 (Ga3) 3.02 -0.14 0.14", "In 10 (6 O, was 5 O) 3.04 0.12 -0.09", "O 112 (InGa2) 3.10 0.16 0.20", "O 115 (Ga3) 3.14 0.74 0.13", "O 85 (InGaZn) 3.20 -0.77 -0.11", "O 160 (In2Ga) 3.50 0.12 -0.14", "O 94 (InGaZn) 3.58 -0.36 -0.04", "O 158 (InGaZn) 3.58 -0.27 0.08", "O 137 (Ga2Zn) 3.68 0.03 0.00", "Ga 35 (4 O) 3.74 -0.18 -0.22", "O 103 (InGa2) 3.85 -0.14 0.26", "Zn 71 (4 O) 3.86 -0.43 -0.12", "O 104 (InGaZn, was InGaZn2) 3.99 -0.17 -0.26"]}, "initial-state_shifts_in_r²SCAN_of_the_cell's_101_O": {"mean_change_from_the_perfect_film_of_the_12_within_4_Å_eV": 0.09, "greatest_eV": {"here": 1.18, "at_the_same_sites_in_the_perfect_film": 0.8}, "number_over_+0.8_eV": {"here": 4, "at_the_same_sites_in_the_perfect_film": 0}}, "rough_addition_to_the_shifts_beside_the_defect_if_it_were_alone,_with_no_background_or_free_carriers,_as_a_point_charge_in_the_film's_calculated_static_permittivity_eV": 0.43, "mean_seconds_for_one_hole_on_16_vCPUs,_with_the_last_two_starting_from_r²SCAN's_orbitals": {"the start in PBEsol": 289, "r²SCAN": 367, "LAK": 436, "HSE06": 3059}, "run_times": ["r²SCAN ground state, with core levels and field gradients, in VASP, 2 runs (173 to 174 atoms): 733 to 758 s each on 16 vCPUs (AMD EPYC, Intel Xeon).", "single points with a core hole in r²SCAN, then LAK, then HSE06, in VASP, 2 runs (173 atoms): 3,745 to 4,562 s each on 16 vCPUs (AMD EPYC).", "LAK ground state, with core levels and field gradients, in VASP (173 atoms): 705 s on 16 vCPUs (Intel Xeon).", "HSE06 ground state, with core levels and field gradients, in VASP (173 atoms): 3,032 s on 16 vCPUs (AMD EPYC)."]}